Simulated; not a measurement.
{"formula": "Ag6ZnAl2", "space_group": "C2/c", "property": "relaxed structure and formation energy", "method": {"name": "r²SCAN", "program": "dft", "known_error": "On alloys and other crystals with few anions or none in our tests, it missed measured formation enthalpies by 0.05 eV per atom and volumes by 1.5% on average. Its competing phases and elements may have used any of our builds. Put on one zero, their energies agreed within 0.13 meV per atom in nine of ten, but about one magnetic run in fifty ended in another state."}, "notes": ["A learned potential took the relaxation's first steps, and DFT finished it. No distortion of lower symmetry was looked for, except any that an order of spins or orbitals brings, so the crystal may be unstable against one.", "The hull is built from a list of measured and predicted phases of these elements, in the same method. Most of those were relaxed by a learned potential and then loosely by DFT, which in a few left the potential's cell as it was.", "In our tests the cohesive energies of 22 transition metals missed by 0.4 eV per atom on average, and a compound carries its elements' errors in proportion.", "The states at the Fermi level are averaged over about 0.1 eV.", "A label such as Ag1 counts that element's sites, in the structure's order.", "The formation energy is relative to fcc Ag, hcp Zn and fcc Al.", "Our list of phases has no other structure of this formula, so none was compared."], "values": {"formation_energy_eV_per_atom": -0.005, "energy_above_hull_meV_per_atom": 55, "cohesive_energy_eV_per_atom": 2.88, "band_gap_eV": 0.0, "states_at_fermi_level_per_eV_per_atom": 0.22, "unenhanced_sommerfeld_coefficient_mJ_per_K2_per_mol_of_atoms": 0.52, "density_g_per_cm3": 8.6, "volume_Å3_per_atom": 16.45, "magnetic_order": "none", "dimensions_of_bonding": 3, "is_polar": false, "nearest_neighbours_Å": {"Ag–Zn": 2.66, "Ag–Al": 2.7}, "neighbours": {"Ag1": "4 Al at 2.70 to 2.95 Å, 1 Zn at 2.77 Å and 5 Ag at 2.79 to 2.86 Å", "Ag2": "3 Zn (1 at 2.66, 1 at 2.74 and 1 at 2.97 Å), 2 Al at 2.73 and 2.88 Å and 5 Ag at 2.79 to 2.86 Å", "Ag3": "4 Al at 2.70 to 2.92 Å, 5 Ag at 2.79 to 2.86 Å and 1 Zn at 2.89 Å", "Zn": "10 Ag at 2.66 to 2.97 Å", "Al": "10 Ag at 2.70 to 2.95 Å"}, "shortest_distances_of_other_pairs_Å": {"Zn–Zn": 3.33, "Al–Al": 3.36, "Zn–Al": 3.4}, "lowest_mixture_of_other_formulas": [{"formula": "Ag3Al", "space_group": "R3", "share_of_atoms": 0.778, "formation_energy_eV_per_atom": -0.064, "structure_is_from": "the Materials Project"}, {"formula": "AgZn2", "space_group": "Fd-3m", "share_of_atoms": 0.167, "formation_energy_eV_per_atom": -0.048, "structure_is_by_analogy": true}, {"formula": "AgAl", "space_group": "Pmmn", "share_of_atoms": 0.056, "formation_energy_eV_per_atom": -0.043, "structure_is_from": "Alexandria"}], "energy_above_that_mixture_meV_per_atom": 55}, "structure": {"cell": {"a": 12.98, "b": 9.444, "c": 4.862, "beta": 96.49}, "sites": [["Ag", "8f", 0.0558, 0.1276, 0.0185], ["Ag", "8f", 0.1098, 0.373, 0.3206], ["Ag", "8f", 0.2237, 0.3756, 0.8579], ["Zn", "4e", 0, 0.6205, 0.25], ["Al", "8f", 0.1671, 0.1247, 0.5827]], "relaxed_in": "r²SCAN", "before_relaxation": {"source": "a calculated one from the Alexandria database", "space_group": "C2/c", "cell": {"a": 13.216, "b": 9.571, "c": 4.873, "beta": 96.64}, "sites": [["Ag", "8f", 0.0569, 0.1253, 0.0192], ["Ag", "8f", 0.1097, 0.3734, 0.3165], ["Ag", "8f", 0.2252, 0.3766, 0.8551], ["Zn", "4e", 0, 0.6217, 0.25], ["Al", "8f", 0.1663, 0.1261, 0.583]]}}, "notes_on_the_results": {"notes": ["No lower state came from starting with parallel spins."]}, "run_times": {"relaxation_and_ground_state": ["The learned potential PET-MAD, first guess at the structure, which DFT may not use (18 atoms): 11 s on 4 vCPUs (AMD EPYC).", "r²SCAN single point (18 atoms, 36 k-points, spin-polarised): 41 s on 4 vCPUs (Intel Xeon).", "r²SCAN single point, 4 runs (18 atoms): from 8 s (120 k-points, light settings) to 26 s (288 k-points) on 16 vCPUs, summing to 57 s.", "r²SCAN relaxation, 2 runs (18 atoms): 43 s (144 k-points, 8 steps) and 46 s (288 k-points, 4 steps) on 16 vCPUs (Intel Xeon).", "r²SCAN single point with band energies (18 atoms, 168 k-points, bands at 221 k-points): 47 s on 16 vCPUs (Intel Xeon).", "Together these used 55 vCPU-minutes."]}}